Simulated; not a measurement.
{"formula": "PbPtF6", "space_group": "R-3m", "property": "surface energy and band edges", "of": {"face": "(1 0 -1 0)", "termination": "F, with 2 F at 0.75 Å and PbPt at 1.50 Å beneath it as cut"}, "method": {"name": "r²SCAN on a slab, with HSE06 for the band edges that are marked so", "program": "dft", "known_error": "In our tests on ten faces, ionisation energies were on average 0.4 eV off in HSE06 and 0.8 in r²SCAN, and up to 1.1 and 1.7 too low (MgO), and seven faces' affinities 0.3 and 0.4 eV off on average, and up to 0.9 and 1.2; the surface energy is untested."}, "notes": ["The band edges are the crystal's own, and leave out the face's states in the gap.", "The cut isn't flat, but goes round some atoms.", "The cut breaks 15.5 Pb–F (2.72 Å) bonds per nm², for the two new faces together.", "The slab is bare and stoichiometric. A learned potential (PET-OMat) chose its cut and starting positions, from which r²SCAN relaxed it, with its middle held. A reconstruction may have been missed.", "The remaining notes are on the crystal's structure and ground state.", "A real form can lie above another if it is made at high pressure or temperature. DFT can also misrank two forms, as r²SCAN puts rutile above anatase, and hcp Co above bcc.", "In our tests on compounds of Rh, Ir, Pd, Pt or Au with oxygen or a halogen, the gap in r²SCAN was typically 30 to 50% narrower than HSE06's, which may itself be too wide.", "With spin–orbit coupling a gap in r²SCAN is usually too narrow, so it needn't be nearer the real one than the gap without."], "caution": "The crystal's structure or ground state is in some doubt; see the notes after the results.", "structure": {"cell": {"a": 7.294, "c": 7.094}, "sites": [["Pb", "3a", 0, 0, 0], ["Pt", "3b", 0, 0, 0.5], ["F", "18h", 0.1184, 0.8816, 0.6743]], "relaxed_in": "r²SCAN", "starting_structure": "a calculated one from the Materials Project", "slab": {"atoms": 64, "thickness_A": 16.8, "surface_cell": {"a": 7.09, "b": 7.29, "gamma": 90.0}}}, "values": {"surface_energy_J_per_m2": 0.25, "ionisation_energy_eV": 8.54, "electron_affinity_eV": 6.12, "ionisation_energy_hse06_eV": 9.55, "electron_affinity_hse06_eV": 5.7, "gap_at_face_eV": 1.87, "filled_surface_states_above_valence_top_eV": 0.55, "tensile_surface_stress_averaged_over_directions_N_per_m": 0.6, "outer_atoms_move_out_from_slab_middle_A": {"F": -0.04}}, "ground_state": {"method": "r²SCAN", "program": "dft", "energy_above_hull_meV_per_atom": 9, "magnetic_order": "none"}, "notes_on_the_results": {"notes": ["The values leave out spin–orbit coupling, which takes the crystal's gap from 2.43 to 2.12 eV, and can move both band edges.", "The remaining notes are on the crystal's structure and ground state.", "The crystal lies 9 meV per atom above another structure of this formula, one from our own calculations in space group R-3."]}, "run_times": {"this_property": ["The learned potential PET-OMat, first guess at the structure, which DFT may not use (8 atoms): 12 s on 4 vCPUs (Intel Xeon).", "The learned potential PET-OMat, screening and relaxations of candidate slabs, 3 runs (at most 128 atoms): from 90 s (1 face) to 6.3 min (13 faces) on 16 vCPUs (AMD EPYC), summing to 9.3 min.", "r²SCAN relaxation in a fixed cell, 6 runs (cell with vacuum): from 13 s (24 atoms, 12 k-points, 5 steps) to 54 s (64 atoms, 9 k-points, 7 steps) on 16 vCPUs (Intel Xeon), summing to 3.6 min.", "r²SCAN single point, 8 runs: from 8 s (8 atoms, 108 k-points) to 44 s (40 atoms, 4 k-points, cell with vacuum) on 4 vCPUs (Intel Xeon), summing to 3.1 min.", "r²SCAN single point, 4 runs (cell with vacuum): from 21 s (40 atoms, 9 k-points) to 39 s (48 atoms, 15 k-points) on 16 vCPUs (Intel Xeon), summing to 2.0 min.", "r²SCAN single point with band energies, 3 runs (cell with vacuum): from 38 s (48 atoms, 15 k-points, bands at 22 k-points) to 50 s (64 atoms, 9 k-points, bands at 16 k-points) on 16 vCPUs (Intel Xeon), summing to 2.2 min.", "r²SCAN single point with band energies, 2 runs (8 atoms, bands at 1 k-point): 8 s (5×5×5 k-mesh) and 8 s (80 k-points) on 4 vCPUs (Intel Xeon).", "HSE06 single point with band energies (8 atoms, 5×5×5 k-mesh, bands at 3 k-points): 13 s on 16 vCPUs (AMD EPYC).", "HSE06 single point, 3 runs (cell with vacuum): from 22 s (24 atoms, 6 k-points) to 90 s (40 atoms, 4 k-points) on 16 vCPUs (Intel Xeon), summing to 2.7 min.", "Together these used 5.6 vCPU-hours.", "These runs were for 3 cuts of its faces together."]}}